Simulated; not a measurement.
{"formula": "GaSiPS", "space_group": "P3m1", "property": "spin–orbit splittings at the band edges", "method": {"name": "r²SCAN with spin–orbit coupling", "program": "dft", "known_error": "In our tests on 11 semiconductors with no atom heavier than tellurium, r²SCAN's split-off energies were typically 5% under the measured ones (in Carrier and Wei, arXiv:cond-mat/0403409), while its gaps are usually too narrow, and its spin splittings have had only one test against measurement (Sakano et al., arXiv:1205.3005)."}, "notes": ["The bands, and so the gap, were made self-consistent with spin–orbit coupling, with no atom moved.", "The remaining notes are on the crystal's structure and ground state.", "The gap in r²SCAN+rVV10 is typically 20 to 30% too narrow, by our tests."], "values": {"r²SCAN_gap_without_the_coupling_eV": 1.26, "r²SCAN_gap_with_the_coupling_eV": 1.26, "valence_top_at": "A", "conduction_bottom_at": "L", "valence_spin_splitting_meV": 0, "valence_spin_splitting_coefficient_α_eV_Å": "under 0.05", "conduction_spin_splitting_meV": 0, "conduction_spin_splitting_coefficient_α_eV_Å": "under 0.05"}, "structure": {"cell": {"a": 3.557, "c": 7.755}, "sites": [["Ga", "1a", 0, 0, 0], ["Si", "1a", 0, 0, 0.3084], ["P", "1b", "1/3", "2/3", 0.4357], ["S", "1c", "2/3", "1/3", 0.8618]], "relaxed_in": "r²SCAN+rVV10", "starting_structure": "a calculated one from the Alexandria database"}, "ground_state": {"method": "r²SCAN+rVV10", "program": "dft", "energy_above_hull_meV_per_atom": 86, "magnetic_order": "none"}, "notes_on_the_results": {"notes": ["Without the coupling, neither edge is a threefold level that lies clear of the other bands, so no split-off energy is given.", "Spins at the valence edge: the band's two branches lie within 1 meV of each other. Near A they have no splitting that is linear in k, or one with a coefficient under 0.05 eV Å.", "Spins at the conduction edge: the band's two branches lie within 1 meV of each other. Near L they have no splitting that is linear in k, or one with a coefficient under 0.05 eV Å. The fit gives about 0.031, which is too small to be resolved here."]}, "run_times": {"this_property": ["r²SCAN single point, 2 runs (4 atoms): 6 s (144 k-points) and 8 s (540 k-points) on 4 vCPUs (AMD EPYC).", "r²SCAN single point with band energies, 3 runs (4 atoms, 144 k-points): from 7 s (bands at 34 k-points) to 10 s (bands at 101 k-points) on 4 vCPUs (AMD EPYC), summing to 24 s.", "r²SCAN+SOC single point with band energies (4 atoms, 144 k-points, with a search for the band edges over many further k-points): 9 s on 16 vCPUs (AMD EPYC).", "Together these used 4.9 vCPU-minutes."]}}